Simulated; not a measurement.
{"fragment": "CH2OH", "formula": "CH3O", "covered_by": "CH2CHCH2*, 3 in the cell, or 2.7 a nm²", "face": "Mo(110)", "about": "Part of a network of reactions for the thermal atomic layer deposition of Mo on itself. The slab was cut from the crystal at rev-vdW-DF2's lattice (a = 3.149 Å), and is 6.7 Å thick, with its lowest 50% of atoms held. In rev-vdW-DF2's tests of this slab with Cl, CO and an adatom, a finer k-mesh than the energies' moved an energy of adsorption by up to 0.03 eV (1.5%), a wider cell (where the site was the same) by 0.02 eV (0.8%), and more held layers by 0.02 eV (0.9%), where the percentages are of those energies' mean size. ", "method": "Plane-wave PAW DFT in our DFT code. rev-vdW-DF2 made the structures and vibrations, from starts that learned potentials proposed, and r²SCAN+rVV10, optB88-vdW and RPBE are single points on those structures. optB88-vdW is close kin to rev-vdW-DF2, so their agreement shows little. RPBE has no dispersion, so it binds large fragments too weakly, to the slab and to each other. A star marks what is adsorbed. Energies are electronic, with no zero-point energy unless they say so. PET-MAD ran with D3 dispersion. The slab is Mo64, with its lowest 32 atoms held, in a cell of 1.12 nm² by 22.5 Å, with a dipole correction. Its k-mesh is 2×2 shifted for structures and 3×3 for energies, which are extrapolated from a Gaussian smearing of 0.2 eV. Each energy had a search for lower electronic states. rev-vdW-DF2's also tested for a magnet, and the other methods have spin only where it found one. In a bond or a structure the slab's atoms are marked (s) and the layer's (l), and z is from the slab's highest atom under the layer alone. Atoms count as bonded within 1.22 times the sum of their covalent radii plus 0.1 Å, and hollows of different stacking aren't told apart. Wavenumbers are with the slab held still, so by the reduced mass the stretch of a bond to one of its atoms is too low, by up to about half where that atom is much the lighter. The layer is held still too, so the stretch of a heavy atom's bond to one of its light atoms can be several times too low. The layer's copies are spectators, and whatever the equation names is added to them. Every structure has that same count, which stay whole on the slab but are arranged anew, and its energy is taken against the layer alone, as its own search arranged it, which needn't be the lowest way. What is added can squeeze the spectators into the rest of a small cell, which can cost more than on a wide face at this coverage. Only a metal atom that is added, bare or in a complex, may bond to spectators, and not if one of its ligands is their like. Any other bond to one counts as another species, and so as another step. Whether such a layer would form, or last at a process's temperature, isn't tested here.", "the_layer_alone_in_rev-vdW-DF2": {"copies_by_their_bonds": {"C to 1 Mo; C to 2 Mo; C to 3 Mo; H to 1 Mo (×2)": 2, "C to 1 Mo; C to 3 Mo (×2); H to 1 Mo (×2)": 1}}, "known_errors": ["Against 9 binding energies of H, O and small molecules on Ru, Rh and Ir, derived from measurements, the mean absolute error was 0.33 eV (29% of the mean size) in rev-vdW-DF2, 0.49 (43%) in r²SCAN+rVV10, 0.33 (29%) in optB88-vdW and 0.29 (25%) in RPBE. In rev-vdW-DF2, all of them were too strong. RPBE's error is mostly that of NH₃ and two alkanes, which it binds too weakly or not at all. In rev-vdW-DF2, 7 differences between them of over 0.2 eV (0.61 on average) were 25% off, and 100% had the right sign. So rev-vdW-DF2 missed our pass mark (0.2 eV and 25%, with differences under 50% off and 85% right in sign). Trends between faces are barely tested. No measured case had a halogen, a precursor or a large ligand, or was on Mo or a compound.", "That check is of clean faces. Among spectators only two values were checked, water's binding among O on Ru and CO's barrier to burning among O on Rh (with 0.44 of a layer, against the measured 0.5), and the mean absolute error was 0.18 eV (20% of the mean size) in rev-vdW-DF2, 0.33 (37%) in r²SCAN+rVV10, 0.18 (21%) in optB88-vdW and 0.27 (30%) in RPBE. These are too few for a pass.", "A lower arrangement may exist. A fragment that is no step's reactant has seldom had such a start.", "Of 161 random states and tops on covered faces, a search twice as long from another seed found one lower by over 0.1 eV for 29 (18%), by 1.12 eV at most, and only a higher one for 25. It found one for 1 of the 2 that had none.", "In 14 random cases with no spin in the narrower cells, VASP's r²SCAN+rVV10 gave the saddles' heights over their two ends within 0.008 eV of this program's on average (1.0% of their mean size), and 0.04 eV at worst."], "search": "The learned potential PET-MAD relaxed 72 starts, and then 32 changes to the lowest. Some were set aside, as it bonded to a spectator (6 starts); a spectator broke up (3 starts). Another learned potential relaxed the lowest again. DFT relaxed 5 of the proposed structures.", "reaction": "CH4(g) + H2O(g) → CH2OH* + 1.5 H2(g)", "its_energy_eV": {"covered": {"rev-vdW-DF2": 0.86, "r²SCAN+rVV10": 0.86, "optB88-vdW": 0.82, "RPBE": 1.83, "range": "1.01 eV, 92% of their mean size (0.04 eV without RPBE)", "signs": "agree"}, "clean": {"rev-vdW-DF2": 0.48, "r²SCAN+rVV10": 0.46, "optB88-vdW": 0.48, "RPBE": 1.33}}, "rise_from_the_clean_face_eV": {"rev-vdW-DF2": 0.38, "r²SCAN+rVV10": 0.39, "optB88-vdW": 0.34, "RPBE": 0.5, "range": "0.16 eV, 40% of their mean size (0.05 eV without RPBE)", "signs": "agree"}, "in_rev-vdW-DF2": {"bonded": "C to 2 Mo; H to 1 Mo; O to 1 Mo", "bonded_on_the_clean_face": "C to 2 Mo; O to 1 Mo", "bonds_to_the_slab_Å": {"C1–Mo(s)": [2.25, 2.39], "H3–Mo(s)": [2.14], "O4–Mo(s)": [2.33]}, "own_bonds_Å": {"C1–H2": 1.11, "C1–H3": 1.13, "C1–O4": 1.5, "O4–H5": 0.98}, "bader_charge_e": -0.55, "bader_charges_e": {"C1": -0.06, "H2": 0.02, "H3": -0.02, "O4": -1.04, "H5": 0.55}, "work_function_eV": {"the_layer_alone": 3.64, "with_it": 3.46}, "wavenumbers_cm-1": "107 186 268 287 409 437 505 760 1036 1183 1227 1344 2606 2881 3527", "to_the_nearest_spectators_Å": ["H5–H(l) 1.95", "O4–H(l) 2.78", "H2–H(l) 2.93"], "structure_Å": "C1 0.00 0.00 1.75; H2 0.75 -0.31 2.51; H3 -0.18 1.09 2.00; O4 -1.30 -0.65 2.13; H5 -1.06 -1.55 2.42; Mo(s) 0.80 -0.98 -0.10; Mo(s) -0.17 1.50 -0.10; Mo(s) -1.92 -1.03 -0.09; H(l) -2.78 -2.45 2.48; H(l) -3.60 0.92 2.18; H(l) 2.93 -2.27 2.44"}, "run_times": ["a search for a fragment's layers with the learned potential PET-MAD (128 atoms): 2,305 s on 16 vCPUs (AMD EPYC).", "anneals by molecular dynamics, and relaxations with a learned potential, and not DFT (88 atoms): 115 s on one shared H100.", "relaxations with a learned potential, and not DFT, 2 runs (88 to 93 atoms): 1 to 2 s each on one shared H100.", "rev-vdW-DF2 relaxation of a slab in our DFT code, 9 runs (88 to 93 atoms): 65 to 409 s each on 16 vCPUs (AMD EPYC, Intel Xeon).", "rev-vdW-DF2 single point on a slab in our DFT code, with a search for lower electronic states, 4 runs (88 to 93 atoms): 32 to 275 s each on 16 vCPUs (AMD EPYC).", "a search for a fragment's poses with the learned potential PET-MAD (69 atoms): 102 s on 16 vCPUs (AMD EPYC).", "a search for a fragment's poses among spectators with the learned potential PET-MAD (93 atoms): 366 s on 16 vCPUs (AMD EPYC).", "r²SCAN+rVV10 single point on a slab in our DFT code, with a search for lower electronic states, 2 runs (88 to 93 atoms): 117 to 351 s each on 16 vCPUs (AMD EPYC, Intel Xeon).", "optB88-vdW single point on a slab in our DFT code, with a search for lower electronic states, 2 runs (88 to 93 atoms): 44 to 164 s each on 16 vCPUs (AMD EPYC, Intel Xeon).", "RPBE single point on a slab in our DFT code, with a search for lower electronic states, 2 runs (88 to 93 atoms): 41 to 150 s each on 16 vCPUs (AMD EPYC, Intel Xeon).", "rev-vdW-DF2 force constants of an adsorbate by finite differences in our DFT code (93 atoms): 624 s on 16 vCPUs (AMD EPYC)."]}